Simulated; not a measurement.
{"formula": "CdO", "space_group": "Fm-3m", "property": "point defect", "of": {"defect": "F on O's site"}, "method": {"name": "HSE06 supercell at one k-point, with the atoms relaxed from where r²SCAN left them after a search in PBEsol, and corrected for its size, with r²SCAN's changes of energy in a larger supercell of 128 atoms", "program": "VASP 6.6.1, with our DFT code for the band gap and the permittivities, and pydefect 0.10.1 for the correction", "known_error": "Twenty donors' levels were 0.13 eV from measured ones on average, but the eight deeper than 0.1 eV were 0.3 off and the worst 1.2; those tests had no larger supercell, no relaxation in the hybrid and no host whose gap r²SCAN closes."}, "notes": ["A shallow level's depth isn't the hybrid's own, since the model takes its mass and permittivity from the study in r²SCAN.", "The remaining notes are on the crystal's structure and ground state.", "The gap of an oxide of Zn, Cd, In or tetravalent Sn in r²SCAN is often half the real one."], "caution": "Some of these results are doubtful; see the notes after them.", "structure": {"cell": {"a": 4.706}, "sites": [["Cd", "4a", 0, 0, 0], ["O", "4b", 0.5, 0.5, 0.5]], "relaxed_in": "r²SCAN", "starting_structure": "a measured one from the Crystallography Open Database"}, "values": {"host_band_gap_eV": 0.9, "stable_charges": [1, 0], "transition_levels": [{"charges": "+1/0", "above_valence_band_eV": 0.9, "below_conduction_band_eV": 0.0, "kind": "shallow donor"}]}, "ground_state": {"method": "r²SCAN", "program": "our DFT code", "energy_above_hull_meV_per_atom": 0, "magnetic_order": "none"}, "notes_on_the_results": {"notes": ["Charges from +1 to −1 were calculated, in a supercell of 54 atoms whose images lie 10.0 Å apart. There, at one mean-value k-point, away from Γ, VASP relaxed nine defect structures with PBEsol, and then, with r²SCAN, the best at each charge that the defect held. A relaxation stops, often at its first step in the second functional, once it is predicted to gain under 4 meV more in the first or 8 meV in the second, and that gain is counted. One that runs out of steps may have up to 50 meV left. The size correction (after Kumagai and Oba) uses a static permittivity of 17.4. That permittivity may not be converged.", "VASP then relaxed the perfect cell and two of the defect's structures in HSE06, on the same lattice. The perfect cell's atoms hardly moved. The valence-band top is the perfect cell's highest level, moved by r²SCAN's step from its k-point to the true top, and the gap of 0.9 eV is HSE06's by our DFT code.", "With r²SCAN, VASP also relaxed the states that are stable or nearly so in a larger supercell, of 128 atoms whose images lie 13.3 Å apart, and corrected them likewise. That changed their energies by 0.00 eV at +1. HSE06 wasn't run in that cell, and its energies at those charges are given the same changes.", "As the Fermi level rises through the gap, the defect's charge goes from +1 to 0. (+1/0) is shallow: no deeper state of its electron was found, and a hydrogen-like model with a calculated band mass of 0.15 free-electron masses binds it by under 0.01 eV. No negative state was found to be stable in the gap.", "Counting from the valence-band top, the study from r²SCAN's energies, in the same gap, has (+1/0) shallow, under 0.01 eV from the conduction-band bottom by a hydrogen-like model.", "At a charge of +1, it has 6 Cd at 2.45 Å, where O had 6 Cd at 2.35 Å.", "In HSE06 some of the charge is in a band at a charge of 0, so that state is left out.", "The defect's own relaxation in HSE06 gained 0.00 eV at +1.", "At a charge of −1 the extra electrons spread widely from each of the search's usual starting structures that settled in PBEsol, whose conduction band lies too low. So three distorted starting structures were relaxed again at a k-point where that band lies 1.19 eV higher. None gave a settled structure with those electrons localised in the gap. A DX centre isn't ruled out.", "These further numbers aren't settled. A state at a charge of 0 isn't counted, since some of the charge is in a band. If it is counted, then by HSE06's own states, at +1 and 0, (+1/0) lies 1.20 eV inside the conduction band. The energy of so spread an electron depends on the cell. At its one k-point, the perfect crystal's lowest empty level lies 1.58 eV above the conduction-band bottom, and the electron gains up to 0.19 eV by exchange with itself.", "With so narrow a gap in r²SCAN the bands are far from parabolic, so the band mass is rough, and so is a shallow level's depth. Only the nearest neighbours are listed, so longer bonds may be left out.", "The remaining notes are on the crystal's structure and ground state.", "Learned potentials relaxed some other structures of this formula and put them higher, and DFT didn't calculate them, so one may still be lower."]}, "run_times": {"this_property": ["Our DFT code, r²SCAN single point, 2 runs (2 atoms): 4 s (7×7×7 k-mesh) and 4 s (11×11×11 k-mesh) on 4 vCPUs (AMD EPYC).", "Our DFT code, r²SCAN single point with band energies, 3 runs (2 atoms): from 6 s (10×10×10 k-mesh, bands at 5 k-points) to 7 s (10×10×10 k-mesh, bands at 146 k-points) on 4 vCPUs (Intel Xeon), summing to 19 s.", "Our DFT code, HSE06 single point (2 atoms, 8×8×8 k-mesh): 4 s on 16 vCPUs (AMD EPYC).", "Our DFT code, r²SCAN DFPT Γ-point phonons, permittivity and Born charges with their ground state (2 atoms, 10×10×10 k-mesh, further k-points of its own for the field's response): 27 s on 4 vCPUs (Intel Xeon).", "pydefect, finite-size charge corrections, 10 runs: 2 to 3 s each on 4 vCPUs, summing to 21 s.", "Its runs, timed or not, include those on the perfect crystal, and the semilocal search for the defect's structures."]}}